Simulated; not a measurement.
{"formula": "Mg8Ni2Pd", "space_group": "C2/m", "property": "electric field gradients and quadrupole couplings", "method": {"name": "r²SCAN", "program": "our DFT code", "known_error": "In our tests on 74 crystals, 83 quadrupole couplings of various elements lay typically 10% from the measured ones, and within 25% four times in five, though small ones can be far off."}, "notes": ["The gradients are for atoms at rest. Vzz is the tensor's principal value of largest size. A coupling is the size of eQVzz/h, for the isotope's tabulated quadrupole moment Q (Stone, IAEA, INDC(NDS)-0833, 2021). A site's number counts its element's sites in the structure's order.", "The gradient at Pd is what is left of large parts that cancel. In our repeats of gradients over 0.3 × 10²¹ V/m² that passed our other checks, our DFT code's and VASP's sizes differed by over a quarter at 3 of 36 sites of Pd and 12 of 55 of Pt.", "The gradient at Ni is less sure than the known error says. In our repeats of gradients over 0.3 × 10²¹ V/m² that passed our other checks, our DFT code's and VASP's sizes differed by over a quarter at 17 of 48 sites of Ni and 12 of 44 of Ir, against 4% of all others."], "caution": "Some of these results are doubtful; see the notes after them.", "structure": {"cell": {"a": 14.099, "b": 4.431, "c": 6.732, "beta": 113.94}, "sites": [["Mg", "4i", 0.1165, 0, 0.4536], ["Mg", "4i", 0.1759, 0, 0.9292], ["Mg", "4i", 0.3401, 0, 0.7737], ["Mg", "4i", 0.4612, 0, 0.2616], ["Ni", "4i", 0.2924, 0, 0.3472], ["Pd", "2a", 0, 0, 0]], "relaxed_in": "r²SCAN", "starting_structure": "a calculated one from the Alexandria database"}, "values": {"sites": {"Mg1": {"Vzz_1e21_V_per_m2": 1.2, "asymmetry": 0.28, "Vzz_axis": "towards a neighbouring Ni", "isotope": "25Mg", "quadrupole_coupling_size_MHz": 5.77, "highest_NQR_line_MHz": 1.7}, "Mg2": {"Vzz_1e21_V_per_m2": -0.53, "asymmetry": 0.65, "Vzz_axis": "at 52° to its shortest bond (to Ni)", "isotope": "25Mg", "quadrupole_coupling_size_MHz": 2.57, "highest_NQR_line_MHz": 0.721}, "Mg3": {"Vzz_1e21_V_per_m2": 0.4, "asymmetry": 0.84, "Vzz_axis": "towards a neighbouring Mg", "isotope": "25Mg", "quadrupole_coupling_size_MHz": 1.93, "highest_NQR_line_MHz": 0.523}, "Mg4": {"Vzz_1e21_V_per_m2": -0.92, "asymmetry": 0.68, "Vzz_axis": "along its bonds to Mg and Ni", "isotope": "25Mg", "quadrupole_coupling_size_MHz": 4.41, "highest_NQR_line_MHz": 1.23}, "Ni": {"Vzz_1e21_V_per_m2": -0.61, "asymmetry": 0.76, "isotope": "61Ni", "quadrupole_coupling_size_MHz": 2.41, "highest_NQR_line_MHz": 1.31}, "Pd": {"Vzz_1e21_V_per_m2": 1.94, "asymmetry": 0.83, "isotope": "105Pd", "quadrupole_coupling_size_MHz": 31.0, "highest_NQR_line_MHz": 8.43}}}, "ground_state": {"method": "r²SCAN", "program": "our DFT code", "energy_above_hull_meV_per_atom": 66, "magnetic_order": "none"}, "notes_on_the_results": {"notes": ["At Ni and Pd, a coarser mesh of k-points may change the gradient by up to a quarter, or by 0.04 × 10²¹ V/m² where it is small.", "Where the asymmetry is near 1, Vzz's sign and axis say little."]}, "run_times": {"this_property": ["Our DFT code, r²SCAN single point with electric field gradients, 2 runs (11 atoms): 17 s (1,024 k-points) and 23 s (480 k-points) on 16 vCPUs."]}}